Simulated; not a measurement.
{"material": "amorphous Hf₅₇La₄₃ oxynitride with 32% N", "family": "amorphous high-κ oxides", "design": {"base": "Hf", "second": "La", "second_percent": 43, "third": null, "third_percent": 0, "fourth": null, "fourth_percent": 0, "nitrogen": 32}, "nominal_atomic_percent": {"Hf": 22.45, "La": 16.94, "N": 19.4, "O": 41.22}, "method": "One cell of this glass, which learned potentials quenched from the melt and DFT then relaxed. One cell's values scatter about the glass's. Springs kept the hot anions from pairing. So fast a quench leaves more disorder than a real glass has, and the composition may really crystallise or unmix. VASP then calculated the cells in r²SCAN+rVV10 at one k-point, without spin. A cell counts as relaxed if no force is over 0.15 eV/Å. A learned potential proposes how the ions follow a strain or a field, and directions in which it slides are pinned. That can leave one cell's modulus a fifth too high. The moduli are Voigt's averages, an upper bound. Neighbours are counted within 1.32 times the cation's usual distance to its three nearest anions, and their means are over the cations. The mean bond length averages each kind of bond's median. The formation energy is from the elements' crystals and molecules, whose runs had their own cutoff and k-meshes, with no correction. The electrons' responses are plain r²SCAN's. The spectrum is of independent electrons on a finer mesh, with the empty bands raised by HSE06's shift. Tauc's line is fitted where α is 30,000 to 200,000 per cm, and no gap is given where it ends well below the cells' lowest transitions. The index is at 633 nm, from ε∞ in a finite field, with that spectrum's dispersion.", "check_against_measurements": {"summary": "Against measurements on dense films and bulk glasses of oxides and oxynitrides, this method's mean error, and its root-mean-square error in a change, were: density 1% low and 5% (45 cases); Young's modulus 18% low and 21% (29 cases); index 1% high and 3% (34 cases); dielectric constant κ 3% low and 37% (76 cases); Tauc gap 13% low and 23% (31 cases, and 1 with no value). Over amorphous materials of all sorts, they were 1% high and 2% for 50 bond lengths, and 1% high and 13% for 53 coordination numbers. No formation energy or thermal conductivity was compared.", "properties": {"density": {"bar": "met", "least_change_taken_as_resolved": "12%"}, "Young's modulus": {"bar": "missed, with an error in a change of 21% (23% among films), against a bar of 11% and 64% for predicting no change", "least_change_taken_as_resolved": "26%"}, "refractive index": {"bar": "missed, with an error in a change of 4.1% among films, against a bar of 3.5% and 19% for predicting no change", "least_change_taken_as_resolved": "7%"}, "dielectric constant κ": {"bar": "missed, with an error in a change of 37% (45% among films), against a bar of 15% and 90% for predicting no change", "least_change_taken_as_resolved": "57%"}, "Tauc gap": {"bar": "missed, with an error in a change of 23%, against a bar of 9% and 39% for predicting no change", "least_change_taken_as_resolved": "26%"}, "mean bond length": {"bar": "missed, with an error in a change of 2.7% among films, against a bar of 2% and 22% for predicting no change", "least_change_taken_as_resolved": "4%"}, "mean coordination number": {"bar": "missed, with an error in a change of 13% (15% among films), against a bar of 10% and 69% for predicting no change", "least_change_taken_as_resolved": "17%"}}}, "known_limit": "In the comparison with measurements, five of nine films with much La or Zr had a calculated κ of 1.6 to 1.8 times the measured one, though two of LaLuO₃ had a third too little. So a rise in κ that comes from adding either may not be real.", "atoms_in_the_cell": {"Hf": 22, "La": 17, "N": 19, "O": 41}, "density_g_per_cm3": 7.954, "youngs_modulus_gpa": 109.736, "mean_coordination": 5.872, "mean_bond_length_angstrom": 2.277, "formation_energy_ev_per_atom": -3.048, "bulk_modulus_gpa": 106.329, "shear_modulus_gpa": 41.317, "failures": [], "structure_from_the_learned_potential": {"cubic_cell_side_angstrom": 11.467, "positions_angstrom": {"Hf": [[0.499, 9.068, 1.823], [6.541, 2.94, 6.463], [3.563, 6.573, 10.939], [8.919, 3.14, 0.698], [10.26, 6.187, 2.452], [10.197, 0.192, 2.66], [4.624, 3.506, 3.857], [2.476, 6.31, 2.283], [0.925, 11.391, 7.81], [0.381, 0.567, 0.105], [7.042, 6.777, 7.372], [6.422, 9.175, 10.243], [9.832, 8.805, 7.669], [9.901, 6.156, 5.895], [0.85, 5.863, 8.379], [9.58, 6.674, 10.547], [7.09, 5.899, 4.287], [4.17, 6.108, 5.547], [8.655, 9.31, 1.179], [4.59, 3.544, 0.271], [6.636, 10.61, 7.51], [7.134, 4.308, 9.945]], "La": [[1.167, 2.668, 5.686], [0.928, 8.451, 5.191], [3.888, 4.215, 8.259], [9.972, 3.38, 8.049], [0.757, 3.963, 0.255], [6.572, 6.545, 1.193], [8.979, 3.133, 4.166], [6.552, 9.358, 4.233], [3.984, 8.418, 7.976], [3.947, 9.252, 1.496], [3.783, 0.41, 9.954], [2.794, 0.879, 2.168], [9.046, 0.314, 10.051], [9.485, 0.127, 6.035], [6.4, 0.645, 1.85], [4.241, 0.537, 5.585], [1.045, 8.884, 10.188]], "N": [[10.535, 2.198, 11.289], [11.212, 7.057, 7.144], [9.684, 4.255, 2.193], [2.553, 6.606, 9.17], [6.504, 8.545, 8.297], [4.639, 4.021, 5.896], [4.615, 8.413, 10.662], [1.692, 10.295, 0.686], [8.582, 7.741, 6.368], [2.337, 1.044, 6.873], [3.011, 4.785, 0.573], [5.795, 7.179, 5.052], [10.267, 10.657, 0.804], [1.959, 8.176, 3.0], [8.655, 10.568, 8.1], [11.297, 10.004, 6.786], [10.312, 7.702, 0.997], [7.917, 5.003, 5.864], [11.08, 5.38, 9.928]], "O": [[3.018, 2.205, 4.132], [8.4, 2.785, 9.719], [7.327, 10.946, 5.603], [10.234, 8.336, 9.57], [0.479, 1.113, 2.119], [10.608, 4.183, 5.846], [8.44, 10.439, 2.906], [6.728, 3.131, 0.278], [6.561, 8.835, 1.841], [8.461, 2.282, 6.527], [11.243, 10.041, 3.441], [5.812, 1.212, 7.191], [8.122, 5.912, 8.934], [2.004, 7.491, 0.412], [4.82, 10.919, 3.32], [3.348, 5.269, 3.822], [4.618, 2.448, 1.978], [6.279, 3.941, 8.197], [1.514, 4.16, 7.6], [6.081, 4.773, 3.0], [5.856, 10.975, 9.388], [0.675, 5.452, 2.104], [8.287, 6.853, 3.008], [11.053, 1.488, 7.419], [2.098, 1.72, 11.461], [4.342, 6.942, 1.595], [4.315, 2.682, 10.009], [8.389, 5.173, 11.415], [6.224, 2.324, 4.454], [5.378, 5.268, 10.69], [7.572, 10.607, 0.001], [4.933, 9.983, 6.436], [4.964, 6.261, 7.497], [10.48, 1.431, 4.359], [0.081, 11.244, 9.703], [2.772, 7.371, 6.134], [7.87, 7.942, 11.123], [2.374, 10.132, 8.752], [8.606, 1.653, 2.11], [10.813, 6.831, 4.273], [4.555, 0.007, 0.575]]}}, "structure_relaxed_by_dft": {"cubic_cell_side_angstrom": 11.461, "positions_angstrom": {"Hf": [[0.572, 9.036, 1.798], [6.57, 2.973, 6.442], [3.529, 6.588, 10.952], [8.89, 3.124, 0.692], [10.228, 6.201, 2.415], [10.231, 0.158, 2.681], [4.601, 3.526, 3.85], [2.476, 6.289, 2.304], [0.926, 11.347, 7.789], [0.396, 0.59, 0.106], [6.985, 6.76, 7.361], [6.441, 9.172, 10.238], [9.774, 8.787, 7.634], [9.877, 6.127, 5.879], [0.864, 5.886, 8.314], [9.555, 6.648, 10.481], [7.07, 5.903, 4.266], [4.131, 6.116, 5.577], [8.686, 9.301, 1.164], [4.56, 3.515, 0.268], [6.613, 10.63, 7.494], [7.112, 4.32, 9.958]], "La": [[1.164, 2.663, 5.691], [0.888, 8.428, 5.183], [3.925, 4.198, 8.261], [9.982, 3.359, 8.144], [0.734, 3.983, 0.246], [6.547, 6.557, 1.153], [8.993, 3.106, 4.171], [6.62, 9.314, 4.25], [3.982, 8.442, 7.992], [4.001, 9.248, 1.521], [3.747, 0.372, 9.991], [2.779, 0.884, 2.18], [9.066, 0.318, 10.034], [9.488, 0.155, 6.06], [6.407, 0.653, 1.892], [4.298, 0.543, 5.546], [1.007, 8.864, 10.173]], "N": [[10.544, 2.227, 11.246], [11.169, 7.073, 7.104], [9.634, 4.263, 2.191], [2.467, 6.712, 9.212], [6.507, 8.523, 8.289], [4.655, 4.029, 5.895], [4.662, 8.36, 10.677], [1.741, 10.327, 0.695], [8.537, 7.712, 6.318], [2.307, 0.958, 6.761], [3.003, 4.796, 0.596], [5.79, 7.154, 5.115], [10.296, 10.648, 0.803], [2.01, 8.178, 3.02], [8.626, 10.56, 8.099], [11.257, 9.986, 6.779], [10.327, 7.704, 0.953], [7.887, 4.927, 5.803], [11.054, 5.342, 9.836]], "O": [[3.004, 2.221, 4.13], [8.361, 2.77, 9.787], [7.336, 10.957, 5.587], [10.212, 8.318, 9.532], [0.472, 1.139, 2.114], [10.612, 4.187, 5.927], [8.489, 10.402, 2.913], [6.692, 3.157, 0.31], [6.538, 8.86, 1.823], [8.478, 2.274, 6.572], [11.306, 10.023, 3.43], [5.829, 1.221, 7.178], [8.122, 5.914, 8.923], [1.971, 7.525, 0.443], [4.839, 10.913, 3.338], [3.32, 5.252, 3.853], [4.603, 2.452, 1.993], [6.325, 3.983, 8.173], [1.602, 4.187, 7.58], [6.037, 4.813, 2.975], [5.786, 10.929, 9.356], [0.652, 5.485, 2.079], [8.25, 6.889, 2.976], [11.066, 1.468, 7.489], [2.118, 1.76, 0.013], [4.322, 6.922, 1.605], [4.318, 2.656, 9.978], [8.373, 5.188, 11.409], [6.224, 2.338, 4.438], [5.332, 5.244, 10.668], [7.598, 10.604, 11.444], [4.955, 9.965, 6.407], [4.924, 6.257, 7.522], [10.502, 1.421, 4.369], [0.11, 11.241, 9.706], [2.717, 7.354, 6.189], [7.883, 7.935, 11.107], [2.38, 10.128, 8.762], [8.637, 1.634, 2.092], [10.781, 6.792, 4.251], [4.6, 0.011, 0.592]]}}, "run_times": ["melt and quench on the learned potential PET-MAD-S 1.6 (with VASP's single points, to correct its pressure), 6 runs (99 atoms): 6,648 to 7,820 s each on 4 vCPUs (AMD EPYC).", "r²SCAN+rVV10 relaxation in VASP, 6 runs (99 atoms): 645 to 7,101 s each on 16 vCPUs (AMD EPYC, Intel Xeon).", "r²SCAN response to a field in VASP, 4 runs (99 atoms): 2,112 to 5,025 s each on 16 vCPUs (AMD EPYC, Intel Xeon).", "r²SCAN+rVV10 force constants in VASP, 4 runs (99 atoms): 827 to 1,543 s each on 16 vCPUs (AMD EPYC, Intel Xeon).", "r²SCAN+rVV10 elastic constants in VASP, 6 runs (99 atoms): 2,267 to 5,854 s each on 16 vCPUs (AMD EPYC).", "HSE06 levels in VASP, 4 runs (99 atoms): 374 to 552 s each on 16 vCPUs (AMD EPYC, Intel Xeon).", "r²SCAN optical spectrum in VASP, 4 runs (99 atoms): 965 to 1,878 s each on 16 vCPUs (AMD EPYC, Intel Xeon)."]}